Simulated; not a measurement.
{"material": "amorphous SiO₂/largely crystalline HfO₂ with an oxide layer of 50% Ba and 50% W", "family": "dipole layers between amorphous silica and largely crystalline hafnia", "design": {"dopant": "Ba", "codopant": "W", "share": 50}, "added_cations_1e14_per_cm2": {"Ba": 3.63, "W": 3.63}, "method": "Learned potentials made this structure. NEP89 quenched the two films, and PET-MAD relaxed them, and then, with every mass set to 25 u, melted the middle of the stack at 5000 K, held it at 3200 K for 4.5 ps, cooled it to 1400 K in 9 ps and then to 100 K, and relaxed it. r²SCAN at 500 eV (PAW, Γ point, dipole correction) then relaxed it for up to 12 steps, towards 0.12 eV/Å. Atoms tagged 0 stayed where the potentials put them, and those tagged 2 moved as one body. The undoped stacks' and crystalline oxides' values were calculated beforehand in the DFT code, with the same PAW files. A threshold shift is the vacuum step of a blank, which is the same stack with a layer of HfO₂, less this stack's.", "check_against_measurements": "This method missed its check: for six elements, differences between mean shifts were 0.32 V off, where 0.25 was allowed and predicting no change gives 0.44. That supports a large change's direction, and not its size. The other quantities are unchecked. No measured shift was compared for Ba. No measured shift was compared for W.", "limits": "There is no silicon channel, gate metal or fixed charge, and the layer was put at the interface by hand. The potentials have no explicit long-range electrostatics. PET-MAD's energies favour large dipoles more than r²SCAN's do, so it probably exaggerates differences between layers. The slab's free faces can set its gap. The melt's height is fixed by an assumed volume for each oxide, which the added thickness mostly repeats.", "note": "This is one small glass. Its step scatters from glass to glass by 0.6 to 1.2 V, depending on the layer, so only the mean of many is a prediction. A state's shares are as the DFT code divides it among the atoms, and another division would give other shares.", "zero_of_the_shifts": "The blank only adds HfO₂ to HfO₂, which should shift nothing, yet its vacuum step lies 0.26 ± 0.05 V from that of the stack with no layer, for an unknown cause. So the zero of these shifts is unsure by about that much, and those from the blank were mostly more negative than the measured ones.", "threshold_shift_of_all_cells_V": {"mean": -0.804, "standard_error": 0.086, "cells": 128, "mean_from_the_stack_with_no_layer": -0.54}, "r2SCAN": {"vacuum_step_hafnia_less_silica_eV": -1.235, "slab_gap_eV": 2.541, "highest_filled_state_shares": {"Si": 0.03, "O": 0.96, "Hf": 0.0, "Ba": 0.01, "W": 0.0}, "lowest_empty_state_shares": {"Si": 0.01, "O": 0.41, "Hf": 0.05, "Ba": 0.01, "W": 0.53}, "threshold_shift_V": -0.305, "largest_force_left_eV_per_angstrom": 0.114, "dopants": {"Ba": {"effective_coordination_number": 5.76, "oxygen_bond_angstrom": 2.747, "share_of_its_oxygens_on_Si": 0.47, "share_of_its_oxygens_on_Hf": 0.21}, "W": {"effective_coordination_number": 4.13, "oxygen_bond_angstrom": 1.82, "share_of_its_oxygens_on_Si": 0.17, "share_of_its_oxygens_on_Hf": 0.39}}, "Si_O_Si_bridges": 44, "oxygens_on_one_Si": 8, "O_O_bonds": 0}, "structure_from_the_learned_potentials": {"cell_angstrom": [10.5, 10.5, 31.0], "elements": "Si O Si O O O O Si Si Si O Si Si O O O O O Si O O O Si Si O O Si O O Si Si O Si O O O O O Si O O Si O O O O O Si Si O O O O Si Si O O O O O O Si Si O O O O Si O Si O O O Hf Hf O Hf Hf O Hf Hf O O O O O O O O O Hf Hf Hf O O O O O O O Hf Hf Hf Hf O O O O Hf O O O Hf O O Hf O O O O O Hf O O O O O Hf O O O O Hf O Hf Hf Hf Hf O O O O O Hf O O O O O Ba O W O O W O Ba O W O O O W O Ba O O Ba", "tags": "111110010000110110011101010101100001001110000101001011000001110010111011222111211211211111222111121211121212111112122212112122121112111112111221111111111111111111111111", "positions_angstrom": [[6.466, 6.865, 9.936], [0.431, 3.799, 15.248], [1.763, 4.314, 10.855], [3.164, 1.284, 12.577], [5.218, 2.01, 10.467], [4.228, 0.771, 6.262], [3.615, 0.023, 8.617], [10.207, 6.219, 10.36], [8.544, 1.323, 6.378], [1.654, 8.799, 6.883], [7.317, 7.693, 6.36], [6.32, 3.353, 6.414], [6.559, 9.398, 13.278], [7.342, 3.376, 10.131], [10.498, 6.438, 8.804], [6.792, 5.811, 11.12], [7.155, 8.265, 10.324], [3.289, 8.769, 6.713], [4.272, 9.977, 7.232], [7.168, 0.579, 9.916], [3.814, 6.196, 21.475], [5.726, 10.256, 12.05], [1.027, 1.058, 6.094], [5.927, 3.058, 9.43], [3.034, 5.487, 8.279], [8.112, 4.148, 12.59], [7.544, 6.204, 7.002], [9.624, 7.524, 11.085], [8.376, 9.32, 8.243], [7.648, 2.839, 13.416], [7.837, 4.578, 11.077], [3.107, 3.1, 7.388], [0.102, 6.146, 7.224], [7.594, 2.522, 5.83], [7.888, 10.376, 5.962], [0.643, 0.562, 12.657], [9.104, 5.886, 6.695], [1.35, 9.315, 8.424], [1.718, 1.418, 11.874], [9.357, 10.008, 10.389], [9.191, 4.996, 10.37], [2.081, 4.222, 7.924], [1.308, 1.248, 7.699], [0.946, 4.78, 6.916], [2.177, 1.953, 5.316], [1.462, 3.085, 11.834], [8.712, 1.345, 8.023], [6.297, 1.015, 11.207], [7.343, 9.203, 6.963], [6.665, 4.953, 6.422], [1.801, 9.478, 15.057], [1.139, 9.95, 5.835], [3.523, 9.153, 17.41], [4.027, 5.506, 9.573], [8.544, 0.18, 9.147], [5.803, 9.532, 7.354], [6.145, 2.661, 7.893], [0.892, 7.412, 6.574], [7.179, 6.339, 8.581], [5.499, 8.242, 13.594], [1.429, 3.786, 9.345], [9.46, 3.135, 15.528], [2.012, 0.276, 8.811], [4.918, 3.121, 5.578], [0.976, 5.7, 11.203], [10.025, 1.533, 5.734], [1.782, 0.835, 10.289], [8.552, 8.723, 11.054], [3.287, 4.92, 10.898], [3.613, 2.255, 6.088], [5.162, 4.439, 9.276], [7.194, 1.743, 12.338], [2.044, 9.589, 23.836], [9.05, 7.917, 24.966], [0.311, 5.481, 23.358], [0.254, 6.243, 21.389], [9.047, 2.568, 22.748], [8.919, 2.425, 18.741], [9.059, 4.491, 23.863], [3.753, 5.442, 19.622], [5.58, 7.862, 21.172], [7.3, 6.672, 25.094], [2.621, 5.462, 15.937], [7.262, 1.032, 22.572], [5.548, 1.525, 24.54], [8.567, 8.529, 16.859], [3.806, 8.788, 21.618], [4.103, 0.311, 15.326], [7.35, 6.253, 21.35], [9.445, 9.451, 19.494], [3.791, 0.19, 24.373], [7.292, 0.189, 24.384], [5.547, 7.926, 24.959], [7.202, 1.261, 18.793], [3.813, 3.549, 22.338], [5.443, 3.143, 16.702], [1.981, 4.282, 20.114], [3.802, 9.112, 25.676], [7.435, 8.919, 21.398], [9.05, 1.521, 24.556], [0.388, 0.33, 20.589], [2.117, 2.587, 18.743], [3.776, 0.218, 20.596], [3.81, 5.484, 23.356], [3.728, 3.862, 18.353], [2.049, 1.525, 24.538], [2.151, 6.807, 19.508], [2.039, 7.018, 23.159], [7.266, 5.426, 19.348], [3.806, 0.983, 22.527], [3.862, 1.356, 18.869], [5.573, 1.752, 20.793], [2.054, 2.604, 22.717], [5.561, 4.498, 23.853], [9.165, 4.286, 19.675], [0.289, 0.187, 24.383], [5.541, 7.018, 23.154], [3.8, 6.67, 25.097], [8.471, 4.431, 15.727], [0.296, 9.107, 25.684], [6.896, 5.944, 17.398], [7.12, 0.365, 20.615], [7.29, 9.11, 25.684], [0.28, 6.59, 15.054], [2.06, 4.495, 23.854], [0.301, 6.666, 25.103], [7.326, 3.565, 22.32], [7.315, 5.482, 23.356], [0.278, 3.547, 22.338], [5.506, 9.711, 20.077], [5.618, 4.339, 19.96], [5.549, 9.59, 23.824], [5.468, 2.677, 18.783], [2.043, 9.718, 20.102], [0.412, 5.392, 19.462], [9.082, 7.775, 21.248], [5.561, 2.608, 22.762], [2.046, 7.921, 24.964], [0.288, 1.586, 18.965], [9.336, 2.151, 16.776], [0.3, 1.019, 22.535], [9.053, 7.014, 23.158], [9.044, 9.585, 23.838], [2.042, 7.881, 21.226], [8.062, 9.06, 12.553], [4.824, 6.924, 9.788], [0.624, 9.346, 17.396], [8.985, 2.31, 14.204], [5.431, 6.834, 19.462], [5.82, 8.271, 16.244], [7.057, 10.075, 14.626], [2.736, 10.31, 16.335], [6.514, 3.228, 14.474], [9.039, 6.928, 19.377], [9.844, 8.337, 18.007], [0.24, 8.874, 21.601], [3.765, 2.863, 14.519], [0.843, 4.168, 17.827], [0.91, 5.411, 16.151], [8.964, 1.508, 20.747], [2.078, 1.706, 20.754], [0.236, 6.603, 17.655], [6.611, 4.455, 16.189], [2.1, 1.463, 16.888], [9.709, 10.137, 14.52], [7.307, 3.686, 18.166], [5.611, 5.538, 15.285], [3.24, 9.265, 12.836]]}, "structure_after_r2SCAN": {"cell_angstrom": [10.5, 10.5, 31.0], "elements": "Si O Si O O O O Si Si Si O Si Si O O O O O Si O O O Si Si O O Si O O Si Si O Si O O O O O Si O O Si O O O O O Si Si O O O O Si Si O O O O O O Si Si O O O O Si O Si O O O Hf Hf O Hf Hf O Hf Hf O O O O O O O O O Hf Hf Hf O O O O O O O Hf Hf Hf Hf O O O O Hf O O O Hf O O Hf O O O O O Hf O O O O O Hf O O O O Hf O Hf Hf Hf Hf O O O O O Hf O O O O O Ba O W O O W O Ba O W O O O W O Ba O O Ba", "tags": "111110010000110110011101010101100001001110000101001011000001110010111011222111211211211111222111121211121212111112122212112122121112111112111221111111111111111111111111", "positions_angstrom": [[6.478, 6.861, 9.942], [0.463, 3.65, 15.242], [1.78, 4.296, 10.853], [3.206, 1.253, 12.546], [5.226, 2.002, 10.464], [4.228, 0.771, 6.262], [3.615, 0.023, 8.617], [10.218, 6.216, 10.364], [8.544, 1.323, 6.378], [1.654, 8.799, 6.883], [7.317, 7.693, 6.36], [6.32, 3.353, 6.414], [6.594, 9.374, 13.269], [7.346, 3.384, 10.13], [10.498, 6.438, 8.804], [6.772, 5.799, 11.127], [7.195, 8.245, 10.339], [3.289, 8.769, 6.713], [4.272, 9.977, 7.232], [7.156, 0.556, 9.897], [3.838, 5.952, 21.48], [5.75, 10.231, 12.052], [1.027, 1.058, 6.094], [5.933, 3.056, 9.432], [3.034, 5.487, 8.279], [8.084, 4.129, 12.61], [7.544, 6.204, 7.002], [9.692, 7.55, 11.087], [8.376, 9.32, 8.243], [7.673, 2.779, 13.4], [7.825, 4.574, 11.097], [3.107, 3.1, 7.388], [0.102, 6.146, 7.224], [7.594, 2.522, 5.83], [7.888, 10.376, 5.962], [0.684, 0.555, 12.692], [9.104, 5.886, 6.695], [1.35, 9.315, 8.424], [1.747, 1.397, 11.876], [9.37, 10.024, 10.383], [9.174, 5.022, 10.4], [2.081, 4.222, 7.924], [1.308, 1.248, 7.699], [0.946, 4.78, 6.916], [2.177, 1.953, 5.316], [1.5, 3.067, 11.834], [8.712, 1.345, 8.023], [6.296, 0.99, 11.194], [7.343, 9.203, 6.963], [6.665, 4.953, 6.422], [1.8, 9.341, 15.024], [1.139, 9.95, 5.835], [3.543, 8.966, 17.335], [4.037, 5.508, 9.563], [8.544, 0.18, 9.147], [5.803, 9.532, 7.354], [6.145, 2.661, 7.893], [0.892, 7.412, 6.574], [7.179, 6.339, 8.581], [5.562, 8.188, 13.557], [1.437, 3.777, 9.344], [9.488, 3.01, 15.523], [2.012, 0.276, 8.811], [4.918, 3.121, 5.578], [0.974, 5.668, 11.204], [10.025, 1.533, 5.734], [1.772, 0.827, 10.288], [8.591, 8.726, 11.056], [3.295, 4.926, 10.888], [3.613, 2.255, 6.088], [5.161, 4.432, 9.27], [7.225, 1.712, 12.3], [2.074, 9.33, 23.831], [9.08, 7.659, 24.961], [0.341, 5.222, 23.353], [0.28, 6.005, 21.382], [9.079, 2.318, 22.749], [8.946, 2.217, 18.72], [9.09, 4.233, 23.858], [3.787, 5.223, 19.629], [5.616, 7.637, 21.18], [7.331, 6.414, 25.089], [2.627, 5.364, 15.864], [7.288, 0.777, 22.567], [5.578, 1.267, 24.536], [8.565, 8.371, 16.86], [3.837, 8.551, 21.612], [4.119, 0.146, 15.263], [7.39, 6.012, 21.346], [9.448, 9.273, 19.477], [3.821, -0.069, 24.368], [7.322, -0.069, 24.38], [5.578, 7.667, 24.955], [7.242, 1.042, 18.781], [3.843, 3.3, 22.334], [5.449, 2.994, 16.698], [1.989, 4.061, 20.103], [3.833, 8.853, 25.671], [7.474, 8.688, 21.402], [9.081, 1.263, 24.551], [0.418, 0.115, 20.576], [2.145, 2.378, 18.737], [3.807, -0.014, 20.584], [3.841, 5.226, 23.351], [3.756, 3.641, 18.367], [2.08, 1.267, 24.533], [2.189, 6.594, 19.513], [2.069, 6.76, 23.154], [7.3, 5.205, 19.344], [3.839, 0.734, 22.523], [3.889, 1.132, 18.858], [5.609, 1.521, 20.779], [2.084, 2.352, 22.72], [5.591, 4.24, 23.848], [9.204, 4.075, 19.642], [0.32, -0.071, 24.378], [5.571, 6.759, 23.149], [3.83, 6.412, 25.092], [8.504, 4.294, 15.772], [0.326, 8.849, 25.68], [6.917, 5.753, 17.412], [7.162, 0.134, 20.601], [7.32, 8.852, 25.68], [0.23, 6.414, 15.034], [2.09, 4.237, 23.85], [0.331, 6.408, 25.098], [7.356, 3.316, 22.321], [7.346, 5.223, 23.351], [0.308, 3.298, 22.342], [5.541, 9.485, 20.085], [5.652, 4.113, 19.958], [5.58, 9.332, 23.819], [5.498, 2.464, 18.775], [2.069, 9.492, 20.114], [0.447, 5.193, 19.435], [9.11, 7.532, 21.256], [5.592, 2.352, 22.76], [2.077, 7.662, 24.96], [0.317, 1.376, 18.949], [9.374, 1.979, 16.738], [0.333, 0.768, 22.531], [9.084, 6.756, 23.153], [9.074, 9.326, 23.834], [2.065, 7.653, 21.233], [8.103, 9.058, 12.555], [4.838, 6.924, 9.774], [0.62, 9.183, 17.371], [9.014, 2.24, 14.165], [5.458, 6.614, 19.479], [5.865, 8.134, 16.175], [7.074, 10.049, 14.625], [2.763, 10.15, 16.289], [6.544, 3.103, 14.485], [9.069, 6.737, 19.36], [9.855, 8.167, 17.995], [0.256, 8.646, 21.589], [3.756, 2.768, 14.552], [0.895, 4.004, 17.796], [0.924, 5.277, 16.13], [8.994, 1.306, 20.745], [2.108, 1.478, 20.748], [0.28, 6.442, 17.643], [6.62, 4.302, 16.186], [2.138, 1.306, 16.853], [9.722, 10.094, 14.557], [7.331, 3.47, 18.155], [5.61, 5.39, 15.29], [3.278, 9.226, 12.822]]}, "run_times": ["melt and quench of 2 cells with the learned potential PET-MAD, 64 runs (168 atoms): 2,217 to 6,016 s each on 4 vCPUs (AMD EPYC, Intel Xeon).", "r²SCAN relaxation, 128 runs (168 atoms): 144 to 1,282 s each on 16 vCPUs (AMD EPYC, Intel Xeon).", "HSE06 single point, 4 runs (168 atoms): 447 to 1,241 s each on 16 vCPUs (AMD EPYC, Intel Xeon)."]}